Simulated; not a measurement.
{"formula": "BaLa2Mn3O9", "space_group": "P-3c1", "property": "band gap", "method": {"name": "HSE06, without phonons or spin–orbit coupling", "program": "dft", "known_error": "In our tests HSE06 and r²SCAN disagreed on which magnets are half-metals, as on Co₂MnSi and Co₂FeSi, and we have no test of one spin's gap against measurement."}, "notes": ["HSE06 exaggerates a metal's splitting of the spins, and can make a half-metal of one that really has no such gap, or no moments.", "The calculation keeps the crystal's symmetry, so it could miss a gap that needs orbitals or charges to order, or atoms to pair.", "The remaining notes are on the crystal's structure and ground state.", "r²SCAN+U can choose the wrong magnetic order, or give one to a crystal that really has none."], "caution": "The crystal's structure or ground state is in some doubt; see the notes after the results.", "structure": {"cell": {"a": 5.554, "c": 13.479}, "sites": [["Ba", "2a", 0, 0, 0.25], ["La", "4d", "1/3", "2/3", 0.083], ["Mn", "2b", 0, 0, 0], ["Mn", "4d", "1/3", "2/3", 0.3329], ["O", "6f", 0.4821, 0, 0.25], ["O", "12g", 0.1225, 0.3401, 0.9226]], "relaxed_in": "r²SCAN+U (U = 1.7 eV on Mn)", "starting_structure": "a calculated one from the Alexandria database"}, "values": {"band_gap_eV": 0.0, "gap_of_one_spin_eV": 4.58, "sizes_of_the_largest_moments_within_atomic_spheres_μB": {"Mn": 3.34}}, "ground_state": {"method": "r²SCAN+U", "program": "dft", "energy_above_hull_meV_per_atom": 3, "band_gap_eV": 0.0, "magnetic_order": "ferromagnetic", "kind_of_order_is_decided_in_this_method": false}, "notes_on_the_results": {"notes": ["It is a half-metal in HSE06: the minority spin has a gap of 4.58 eV, with the Fermi level about 2.5 eV above the gap's lower edge.", "In r²SCAN+U it is a half-metal too.", "The remaining notes are on the crystal's structure and ground state.", "The Mn ions lie on a symmetry axis and, by a rough count from the net moment, may have their d level partly filled, and no run started from a Jahn–Teller distortion that alternates from ion to ion. So r²SCAN+U could have missed a gap that needs such a distortion, or an order of the orbitals or charges.", "The crystal comes out as a metal with its U, which suits insulators: a U favours moments, and an order of charges or orbitals that would open a gap can be missed."]}, "run_times": {"this_property": ["HSE06 single point with band energies, 2 runs (30 atoms, 50 k-points, bands at 9 k-points, spin-polarised): 1.8 to 2.1 min each on 32 vCPUs (AMD EPYC).", "PBEsol+U single point, 6 runs (30 atoms, 9 k-points, spin-polarised): 17 to 63 s each on 4 vCPUs, summing to 4.3 min.", "PBEsol+U search for the lowest filling of the orbitals (30 atoms, 9 k-points, spin-polarised, light settings): 2.2 min on 4 vCPUs (AMD EPYC).", "Together these used 2.5 vCPU-hours."]}}